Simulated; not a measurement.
{"formula": "Ca3Pd9GeB2", "space_group": "P-3m1", "property": "plasma frequency and Fermi velocity", "method": {"name": "r²SCAN", "program": "The DFT code and BoltzTraP2 26.3.1", "known_error": "In our tests on 28 metals, its plasma frequencies missed the measured ones by 13% in the median and were mostly too high, most of all in the magnets Fe and FeSn, at 1.7 and 2.6 times the measured."}, "notes": ["BoltzTraP2 interpolated the bands from 260 irreducible k-points. The sums over the Fermi surface are at 300 K, without spin–orbit coupling. The plasma frequency is Drude's, unscreened. All electrons are taken to have one mean free path λ, which isn't calculated. Correlations that make electrons heavier are left out."], "values": {"plasma_frequency_eV": 3.16, "rms_fermi_velocity_1e5_m_per_s": 4.33, "resistivity_times_mean_free_path_1e-16_ohm_m2": 23.0, "lowest_plasma_frequency_eV": 3.04, "highest_plasma_frequency_eV": 3.39, "resistivity_times_mean_free_path_along_best_axis_1e-16_ohm_m2": 19.3, "resistivity_times_mean_free_path_along_worst_axis_1e-16_ohm_m2": 25.4}, "structure": {"cell": {"a": 5.805, "c": 8.743}, "sites": [["Ca", "1a", 0, 0, 0], ["Ca", "2d", "1/3", "2/3", 0.3779], ["Pd", "3e", 0.5, 0, 0], ["Pd", "6i", 0.1638, 0.8362, 0.7172], ["Ge", "1b", 0, 0, 0.5], ["B", "2d", "1/3", "2/3", 0.8505]], "relaxed_in": "r²SCAN", "starting_structure": "a calculated one from the Alexandria database"}, "ground_state": {"method": "r²SCAN", "program": "dft", "energy_above_hull_meV_per_atom": 71, "magnetic_order": "none"}, "notes_on_the_results": {"notes": ["The plasma frequency is 3.04 eV in the ab plane and 3.39 along c, with a root mean square of 3.16. On their own k-mesh, these sums have 0.35 states per eV and atom at the Fermi level.", "The resistivity times λ is 25.4 × 10⁻¹⁶ Ω m² in the ab plane and 19.3 along c, with a harmonic mean of 23.0."]}, "run_times": {"this_property": ["r²SCAN single point with band energies, 5 runs (15 atoms, 240 k-points): from 10 s (bands at 50 k-points) to 41 s (bands at 320 k-points) on 16 vCPUs (Intel Xeon), summing to 2.0 min.", "BoltzTraP2, band interpolation and Boltzmann transport, 3 runs (15 atoms): from 3 s (6 bands, 50 irreducible k-points) to 4 s (6 bands, 260 irreducible k-points) on 4 vCPUs (Intel Xeon), summing to 10 s.", "Together these used 33 vCPU-minutes."]}}